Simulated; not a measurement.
{"formula": "SeS", "space_group": "Fddd", "property": "orbital make-up of the electronic states", "method": {"name": "r²SCAN+rVV10, with Löwdin's projections of the states", "program": "our DFT code", "known_error": "In our tests on 61 crystals, our DFT code and VASP agreed within 0.05 eV on a centre and 1 point on a share nine times in ten, but another choice of orbitals often changes a share by 10 to 60% of itself, and typically moves a centre by 0.1 eV, or by 0.3 for an early metal's d and 0.7 for a metal's p."}, "notes": ["Our DFT code projects the states on free atoms' orbitals, made orthogonal by Löwdin's method, and our own script averages over energy, so counts and shares are approximate.", "A shell's centre is the mean energy of the middle 80% of its filled states, over all its element's atoms, and its marks are the means around their 10% and 90% points. Its count includes its share of the bonds, so a formally empty shell has one too.", "Energies are from the valence-band top, and states are counted down to −17 eV. A shell may have gaps between its marks, so its centre is a mean and needn't be a level. Weight in a distant band can pull a mark far out, and the centre too.", "The shares of the highest filled and the lowest empty state are means over any states that are degenerate with them. Those within 0.3 eV can differ, since a flatter band nearby can outweigh that state.", "The rest of the states lies in shells that aren't named, such as most elements' outer s, or in no orbital, as between the atoms.", "These states are calculated without spin–orbit coupling, which would split Se 4p.", "The remaining notes are on the crystal's structure and ground state.", "The gap in r²SCAN+rVV10 is typically 20 to 30% too narrow, by our tests."], "structure": {"origin_choice": 2, "cell": {"a": 5.032, "b": 11.801, "c": 19.114}, "sites": [["Se", "16g", 0.125, 0.125, 0.3066], ["S", "16f", 0.125, 0.2699, 0.125]], "relaxed_in": "r²SCAN+rVV10", "starting_structure": "a calculated one from the Alexandria database"}, "values": {"filled_shells": {"Se 4p": {"electrons_per_atom": 4.0, "centre_eV": -3.46, "lower_mark_eV": -9.0, "upper_mark_eV": -0.9}, "S 3p": {"electrons_per_atom": 4.2, "centre_eV": -3.65, "lower_mark_eV": -8.6, "upper_mark_eV": -1.2}}, "shares_within_0.3_eV_of_the_valence_band_top_percent": {"Se 4p": 55, "S 3p": 43, "the rest": 2}, "shares_within_0.3_eV_of_the_conduction_band_bottom_percent": {"Se 4p": 50, "S 3p": 32, "the rest": 18}, "shares_of_the_highest_filled_state_percent": {"Se 4p": 55, "S 3p": 44, "the rest": 1}, "shares_of_the_lowest_empty_state_percent": {"Se 4p": 53, "S 3p": 28, "the rest": 18}}, "ground_state": {"method": "r²SCAN+rVV10", "program": "our DFT code", "energy_above_hull_meV_per_atom": 134, "magnetic_order": "none"}, "notes_on_the_results": {"notes": ["The remaining notes are on the crystal's structure and ground state.", "Another structure of this formula, one built by analogy with a form of TeSe, in space group P1, lies 92 meV per atom below the crystal."]}, "run_times": {"this_property": ["Our DFT code, r²SCAN+rVV10 single point with density of states (8 atoms, 6×6×6 k-mesh, 13×13×13 k-mesh for the density of states): 34 s on 16 vCPUs (AMD EPYC)."]}}